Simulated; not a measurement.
{"formula": "Zr3Co4As4", "space_group": "Pm", "property": "plasma frequency and Fermi velocity", "method": {"name": "r²SCAN", "program": "The DFT code and BoltzTraP2 26.3.1", "known_error": "In our tests on 28 metals, its plasma frequencies missed the measured ones by 13% in the median and were mostly too high, most of all in the magnets Fe and FeSn, at 1.7 and 2.6 times the measured."}, "notes": ["BoltzTraP2 interpolated the bands from 448 irreducible k-points. The sums over the Fermi surface are at 300 K, without spin–orbit coupling. The plasma frequency is Drude's, unscreened. All electrons are taken to have one mean free path λ, which isn't calculated. Correlations that make electrons heavier are left out.", "These are the figures of the magnetic order that is given, and can change much with that order.", "The remaining notes are on the crystal's structure and ground state.", "r²SCAN puts the magnetic metals Cr, Fe and Co too low in energy beside many of their compounds, so one that has been made can seem unstable, most of all where that element is among its competing phases.", "r²SCAN can give a metal moments that are too large, or that the real one lacks, and can choose the wrong order."], "structure": {"cell": {"a": 6.429, "b": 3.874, "c": 7.098, "beta": 92.17}, "sites": [["Zr", "1a", 0, 0, 0], ["Zr", "1a", 0.4914, 0, 0.856], ["Zr", "1b", 0.5255, 0.5, 0.4725], ["Co", "1a", 0.3945, 0, 0.225], ["Co", "1a", 0.8762, 0, 0.6235], ["Co", "1b", 0.1597, 0.5, 0.7166], ["Co", "1b", 0.6642, 0.5, 0.1112], ["As", "1a", 0.2271, 0, 0.5306], ["As", "1a", 0.7625, 0, 0.2993], ["As", "1b", 0.2885, 0.5, 0.0688], ["As", "1b", 0.7859, 0.5, 0.7899]], "relaxed_in": "r²SCAN", "starting_structure": "a calculated one from the Open Quantum Materials Database"}, "values": {"plasma_frequency_eV": 1.01, "rms_fermi_velocity_1e5_m_per_s": 1.32, "resistivity_times_mean_free_path_1e-16_ohm_m2": 72.4, "lowest_plasma_frequency_eV": 0.48, "highest_plasma_frequency_eV": 1.37, "resistivity_times_mean_free_path_along_best_axis_1e-16_ohm_m2": 45.7, "resistivity_times_mean_free_path_along_worst_axis_1e-16_ohm_m2": 244}, "ground_state": {"method": "r²SCAN", "program": "dft", "energy_above_hull_meV_per_atom": 78, "magnetic_order": "antiferromagnetic"}, "notes_on_the_results": {"notes": ["The plasma frequency is 1.37 eV along b, 0.98 along a and 0.48 normal to the ab plane, with a root mean square of 1.01. On their own k-mesh, these sums have 0.36 states per eV and atom at the Fermi level.", "The resistivity times λ is 45.7 × 10⁻¹⁶ Ω m² along b, 64.8 along a and 244 normal to the ab plane, with a harmonic mean of 72.4."]}, "run_times": {"this_property": ["r²SCAN single point with band energies, 6 runs (22 atoms, 256 k-points, spin-polarised): from 2.8 min (bands at 65 k-points) to 8.1 min (bands at 320 k-points) on 16 vCPUs (Intel Xeon), summing to 36 min.", "BoltzTraP2, band interpolation and Boltzmann transport, 3 runs (22 atoms, 18 bands): from 3 s (65 irreducible k-points) to 4 s (448 irreducible k-points) on 4 vCPUs (AMD EPYC), summing to 10 s.", "Together these used 9.5 vCPU-hours."]}}